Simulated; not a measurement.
{"property": "XPS core-level shifts at a defect", "host": "rutile TiO₂", "formula": "TiO2", "space_group": "P4_2/mnm", "defect": "Pt on a site of Ti", "symbol": "Pt_Ti(-2)", "charge": -2, "series": ["Core-level shifts of Pt in rutile TiO₂", "Core-level shifts of the host's atoms around a guest on a site of Ti in rutile TiO₂"], "method": "Every value is calculated by DFT, and not measured, in the plane-wave PAW program VASP 6.6.1. The cell has 144 sites, on a lattice from r²SCAN in our DFT code, with one mean-value k-point, a cutoff of 410 eV and the PAW files O, Pt and Ti_sv. The start is the lowest state of this charge in an earlier search of many sites, shapes and spins, in r²SCAN and HSE06. Its relaxation is in the meta-GGA r²SCAN, as a closed shell. That state's bonds, charges and core levels are used to choose at most three atoms, within 5.5 Å of the defect. On that structure, r²SCAN, the screened hybrid HSE06 and the GGA PBEsol give each one's binding energy as the difference of two total energies (ΔSCF), without and with a whole core hole. Its electron leaves the cell, the valence electrons relax, and the atoms and the other core electrons are held. The hole has no spin, and there is no spin–orbit coupling. Such an energy holds a constant of the PAW file, so only its shift is given, from a reference in the same supercell. Our own code aligns each cell with the perfect one by its far atoms' core levels, and takes out the potential of a charged defect's images, as Kumagai and Oba's point charges (Phys. Rev. B 89, 195205) in the crystal's calculated static permittivity. Bader charges are from critic2, with the smooth valence density summed in the whole density's basins, so they can differ from all-electron ones. The warm-ups start from neutral atoms' density, which in a charged cell draws a harmless warning from VASP's mixer (BRMIX).", "definitions": "A positive shift is to a higher binding energy. It's that between two peaks of one sample, with one Fermi level, in the limit of few defects. A defect that moves the Fermi level also moves all the peaks together, which isn't counted. A charged defect's own potential is counted, with no screening by free carriers or by a nearby defect of the other sign. The initial-state part is from the Kohn–Sham core level in the ground state, and the screening part is the rest, which is negative where the electrons screen the hole better than at the reference. The final state is the one that an SCF with a closed shell reached, and there are no satellites, widths or intensities. Few atoms lie beside a dilute defect, so a shift doesn't show that its peak could be seen. A small v is a vacancy.", "lab_check": "This method missed its lab check, whose mark was a mean miss of 25%. On 36 shifts of a host's atom with one or two known bonds changed, r²SCAN's mean miss was 0.63 eV, or 56% of the measured shifts' mean size (59% in HSE06 and 52% in PBEsol). Of the 34 that were measured at 0.3 eV or more, it gave 33 the right sign and 1 almost no shift, but it gave the smaller shift of Si–H in silicon the wrong sign. All are lines of O, C, Si, Ge or As, so no metal's line was checked, and none was measured at a lone defect in a bulk crystal. They are of the same bond at a surface, at an interface or in a film, where its strain, screening and charge differ. Our shift was too large in 13 of the 14 where our defect was charged (mostly O–H), and too small in 15 of the 22 where it was neutral. On 6 shifts between two forms of a guest, mostly in heavily doped or implanted samples, r²SCAN's mean miss was 2.55 eV (89%), with every sign right. Most of that miss is from two shifts in SiO₂ between forms of opposite charge, which it made about 2.5 times too large.", "known_error": "In our tests in r²SCAN, a cell about twice as large moved 35 shifts at 16 charged defects by a mean 0.02 eV (1.5% of their mean size) and at most 0.08, and 12 shifts at 6 neutral ones by a mean 0.04 eV (6%) and at most 0.15, at a deep defect in silicon. A cutoff of 600 eV with harder PAW files for the light elements moved 20 shifts by a mean 0.01 eV (0.7%). Like atoms' core levels in the perfect cells differ by up to 0.04 eV, and mostly by under 0.01, so a shift of under 0.1 eV means little. Searching 47 defects again, with three times the random moves, found a state that was over 0.1 eV lower at 5 of their 154 stable charges (3%), all in oxides.", "notes": ["In the search for starts, another spin was too close to this closed shell to tell which is lower."], "lines": [{"line": "Pt 4f", "atom": "Pt1", "which": "the defect's own Pt", "neighbours_in_r²SCAN": "6 O at 2.02 to 2.05 Å", "Bader_charge_in_r²SCAN_e": 1.44, "against": "the line of Pt_Ti(0) in the same crystal", "note": "With the hole the far atoms feel only part of the charge that they do of a hole in the perfect crystal (39% in r²SCAN, 53% in HSE06 and 45% in PBEsol). So some charge may have fallen towards that hole, or another final state may lie close by, and this shift is less sure.", "shift_eV": {"r²SCAN": -2.2, "HSE06": -2.85, "PBEsol": -1.91}, "agreement_between_methods": "The three methods agree on the sign. They span 0.94 eV, or 41% of their mean size.", "parts_in_r²SCAN_eV": {"initial_state": -1.22, "screening": -0.98}, "alignment_and_images_included_in_r²SCAN_eV": 0.06, "reference_sites_in_r²SCAN": [{"neighbours": "6 O at 1.98 to 2.01 Å", "Bader_charge_e": 1.63}]}, {"line": "O 1s", "atom": "O6", "which": "the O whose bonds the defect changes most, or one of several such, which is on or near a site of its own, 2.1 Å from the nearest part of the defect", "neighbours_in_r²SCAN": "2 Ti at 1.89 Å and 1 Pt at 2.05 Å", "Bader_charge_in_r²SCAN_e": -1.06, "against": "the line of O in the perfect crystal", "note": "With the hole the far atoms feel only part of the charge that they do of a hole in the perfect crystal (71% in PBEsol). So some charge may have fallen towards that hole, or another final state may lie close by, and this shift is less sure.", "shift_eV": {"r²SCAN": 0.25, "HSE06": 0.12, "PBEsol": 0.34}, "agreement_between_methods": "The three methods agree on the sign. They span 0.22 eV, or 93% of their mean size.", "parts_in_r²SCAN_eV": {"initial_state": 0.42, "screening": -0.17}, "alignment_and_images_included_in_r²SCAN_eV": 0.08, "reference_sites_in_r²SCAN": [{"neighbours": "3 Ti at 1.95 to 1.98 Å", "Bader_charge_e": -1.17}]}, {"line": "Ti 2p", "atom": "Ti14", "which": "of the Ti at and around the defect, the one with the largest initial-state shift, which is on or near a site of its own, 3.6 Å from the nearest part of the defect", "neighbours_in_r²SCAN": "6 O at 1.89 to 2.00 Å", "Bader_charge_in_r²SCAN_e": 2.27, "against": "the line of Ti in the perfect crystal", "note": "With the hole the far atoms feel only part of the charge that they do of a hole in the perfect crystal (1% in r²SCAN and -41% in HSE06). So some charge may have fallen towards that hole, or another final state may lie close by, and this shift is less sure.", "shift_eV": {"r²SCAN": -1.68, "HSE06": -2.85}, "no_value": {"PBEsol": "With the core hole, the far atoms feel about half of the usual charge or less, by a rough test of ours. So unless a filled defect level is only polarised, the valence band may have given the defect much of an electron, leaving a hole spread over the cell, whose energy this cell can't give."}, "agreement_between_methods": "The two methods agree on the sign. They span 1.17 eV, or 52% of their mean size.", "parts_in_r²SCAN_eV": {"initial_state": -0.56, "screening": -1.12}, "alignment_and_images_included_in_r²SCAN_eV": 0.08, "reference_sites_in_r²SCAN": [{"neighbours": "6 O at 1.95 to 1.98 Å", "Bader_charge_e": 2.34}]}], "structure_in_r²SCAN": {"shape": "One Pt lies on a 6-fold site of Ti, with 6 O at 2.02 to 2.05 Å.", "largest_force_eV_per_Å": 0.02, "triplet_above_the_closed_shell_at_this_structure_and_k_point_eV": 0.14, "nearest_and_most_shifted_atoms": {"columns": "atom, x, y and z (Å from the defect's middle), Bader charge (e), and initial-state shift (eV; O 1s, Pt 4f and Ti 2p) from its own site in the perfect crystal, or for one of the defect's own atoms from its reference", "rows": ["Pt1 0.000 0.000 0.000 +1.44 -1.22", "O2 0.925 -0.925 1.545 -1.06 +0.39", "O3 0.925 -0.924 -1.545 -1.06 +0.39", "O4 -0.925 0.925 1.546 -1.06 +0.39", "O5 -0.926 0.926 -1.545 -1.06 +0.39", "O6 -1.452 -1.451 0.000 -1.06 +0.42", "O7 1.452 1.452 0.000 -1.06 +0.42", "Ti8 0.000 0.001 -2.958 +2.32 -0.22", "Ti9 0.002 -0.001 2.959 +2.32 -0.22", "O10 1.388 -3.186 -0.001 -1.18 +0.06", "O11 3.187 -1.387 0.001 -1.18 +0.06", "O12 -1.389 3.187 0.001 -1.18 +0.06", "O13 -3.187 1.387 0.000 -1.18 +0.06", "Ti14 -2.303 -2.302 1.453 +2.27 -0.56", "Ti15 2.302 2.303 -1.453 +2.27 -0.56", "Ti16 2.302 2.303 1.453 +2.27 -0.56", "Ti17 -2.303 -2.302 -1.453 +2.27 -0.56"]}, "references": {"Pt_Ti(0)": "One Pt lies on a 6-fold site of Ti, with 6 O at 1.98 to 2.01 Å."}, "primitive_cell_Å": ["0.0000 0.0000 2.9532", "4.5962 0.0000 0.0000", "0.0000 4.5962 0.0000"], "supercell_matrix": [[3, 0, 2], [-3, 2, 0], [-3, 0, 2]], "nearest_image_Å": 12.8}, "run_times": ["r²SCAN relaxation in VASP, with core levels and a triplet's single point, 2 runs (144 atoms): 732 to 1,276 s each on 16 vCPUs (AMD EPYC).", "r²SCAN relaxation of the perfect cell in VASP, with core levels and Bader charges (144 atoms): 364 s on 16 vCPUs (AMD EPYC).", "r²SCAN single point in VASP, and its Bader charges in critic2, 3 runs (144 atoms): 211 to 334 s each on 16 vCPUs (AMD EPYC, Intel Xeon).", "r²SCAN single points without a core hole and with each, in VASP, from a semilocal warm-up, 4 runs (144 atoms): 348 to 1,579 s each on 16 vCPUs (AMD EPYC, Intel Xeon).", "HSE06 single point without a core hole, in VASP, from a semilocal warm-up, 3 runs (144 atoms): 1,657 to 2,144 s each on 16 vCPUs (AMD EPYC, Intel Xeon).", "HSE06 single point with a core hole, in VASP, from a semilocal warm-up, 6 runs (144 atoms): 1,971 to 3,812 s each on 16 vCPUs (AMD EPYC, Intel Xeon).", "PBEsol single points without a core hole and with each, in VASP, from a semilocal warm-up, 4 runs (144 atoms): 166 to 739 s each on 16 vCPUs (AMD EPYC, Intel Xeon).", "PBEsol single point without a core hole, in VASP, from a semilocal warm-up (144 atoms): 177 s on 16 vCPUs (AMD EPYC)."]}